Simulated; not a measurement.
{"formula": "Ti5RhGa6", "space_group": "Immm", "property": "plasma frequency and Fermi velocity", "method": {"name": "r²SCAN", "program": "The DFT code and BoltzTraP2 26.3.1", "known_error": "In our tests on 28 metals, its plasma frequencies missed the measured ones by 13% in the median and were mostly too high, most of all in the magnets Fe and FeSn, at 1.7 and 2.6 times the measured."}, "notes": ["BoltzTraP2 interpolated the bands from 485 irreducible k-points. The sums over the Fermi surface are at 300 K, without spin–orbit coupling. The plasma frequency is Drude's, unscreened. All electrons are taken to have one mean free path λ, which isn't calculated. Correlations that make electrons heavier are left out."], "values": {"plasma_frequency_eV": 2.96, "rms_fermi_velocity_1e5_m_per_s": 2.74, "resistivity_times_mean_free_path_1e-16_ohm_m2": 16.5, "lowest_plasma_frequency_eV": 2.71, "highest_plasma_frequency_eV": 3.32, "resistivity_times_mean_free_path_along_best_axis_1e-16_ohm_m2": 13.1, "resistivity_times_mean_free_path_along_worst_axis_1e-16_ohm_m2": 20.8}, "structure": {"cell": {"a": 3.951, "b": 7.684, "c": 12.027}, "sites": [["Ti", "2a", 0, 0, 0], ["Ti", "4i", 0, 0, 0.3323], ["Ti", "4j", 0.5, 0, 0.1613], ["Rh", "2d", 0.5, 0, 0.5], ["Ga", "4h", 0, 0.2414, 0.5], ["Ga", "8l", 0, 0.2546, 0.1665]], "relaxed_in": "r²SCAN", "starting_structure": "a calculated one from the Alexandria database"}, "ground_state": {"method": "r²SCAN", "program": "dft", "energy_above_hull_meV_per_atom": 94, "magnetic_order": "none"}, "notes_on_the_results": {"notes": ["The plasma frequency is 3.32 eV along a, 2.81 along b and 2.71 along c, with a root mean square of 2.96. On their own k-mesh, these sums have 0.68 states per eV and atom at the Fermi level.", "The resistivity times λ is 13.1 × 10⁻¹⁶ Ω m² along a, 17.4 along b and 20.8 along c, with a harmonic mean of 16.5."]}, "run_times": {"this_property": ["r²SCAN single point with band energies, 5 runs (12 atoms, 288 k-points): from 11 s (bands at 76 k-points) to 34 s (bands at 320 k-points) on 16 vCPUs (Intel Xeon), summing to 1.9 min.", "BoltzTraP2, band interpolation and Boltzmann transport, 3 runs (12 atoms, 8 bands): from 5 s (192 irreducible k-points) to 6 s (76 irreducible k-points) on 4 vCPUs (AMD EPYC), summing to 16 s.", "Together these used 31 vCPU-minutes."]}}